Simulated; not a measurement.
{"formula": "Cu4I2BrCl", "space_group": "I-42m", "property": "refractive index and optical absorption", "method": {"name": "r²SCAN by independent particles, moved to HSE06's gap, without excitons, local fields, phonons or spin–orbit coupling", "program": "dft", "known_error": "In our tests on 54 crystals with direct gaps over 1.2 eV, it missed the refractive index measured below the gap by 3% on average, while Abbe numbers were about a quarter too high, and absorption near the edge was often only half the measured."}, "notes": ["The onsets share the error of HSE06's gap. In our tests on 80 compounds of Cu or Ag, HSE06 missed the measured gap by 0.35 eV on average, and was usually too narrow.", "The remaining notes are on the crystal's structure and ground state.", "r²SCAN binds monovalent Cu in halides too weakly against divalent Cu and the metal, by 0.3 to 0.5 eV for each Cu atom in our tests against measurement. So it makes the real CuCl, CuBr and CuI unstable, and halides with less Cu too stable.", "r²SCAN puts Cu's and Ag's filled d levels too high, so such a compound's gap is typically 1 to 2 eV too narrow, and can close."], "caution": "Some of these results are doubtful; see the notes after them.", "values": {"refractive_index_at_long_wavelengths": 2.19, "electronic_permittivity": 4.78, "refractive_index_at_589_nm": 2.31, "refractive_index_at_589_nm_by_polarisation": {"across c": 2.32, "along c": 2.31}, "birefringence_at_long_wavelengths": 0.004, "birefringence_at_589_nm": 0.003, "abbe_number": null, "onset_of_direct_absorption_at_1_per_μm_eV": 2.36, "onset_above_band_gap_eV": 0.03, "onset_of_direct_absorption_at_10_per_μm_eV": 4.12, "direct_absorption_at_589_nm_per_μm": 0, "efficiency_of_an_ideal_solar_cell_0.5_μm_thick_by_direct_absorption_percent": 14.7}, "structure": {"cell": {"a": 5.826, "c": 11.335}, "sites": [["Cu", "8i", 0.2398, 0.2398, 0.3865], ["I", "4d", 0, 0.5, 0.25], ["Br", "2a", 0, 0, 0], ["Cl", "2b", 0, 0, 0.5]], "relaxed_in": "r²SCAN", "starting_structure": "a calculated one from the Alexandria database"}, "ground_state": {"method": "r²SCAN", "program": "dft", "energy_above_hull_meV_per_atom": 53, "magnetic_order": "none"}, "notes_on_the_results": {"notes": ["Every transition is moved up by 1.14 eV, which makes the least direct gap 2.33 eV, as in HSE06. That is also its band gap.", "The transition across r²SCAN's least direct gap, at Γ, is allowed: its Kane energy 2|p|²/m is 1.64 eV, as a mean over polarisations (2.5 across c and 0.00 along c). That is summed over the 2 transitions within about 0.03 eV of the lowest.", "The polarisations' onsets lie close together: their spread, from where one reaches 1 per μm to where all do, is 0.04 eV.", "Up to 9 eV, the mean ε₂, smoothed by 0.1 eV, has a peak of 5.8 at 6.3 eV.", "The mean index rises by 0.1111 from 656 to 486 nm, for an Abbe number of 11.8, which doesn't count, since the crystal absorbs at or near those wavelengths.", "Sunlight (AM1.5G) offers 8.5 mA/cm² above the band gap of 2.33 eV, of which a film 500 nm thick on a mirror, with no reflection at its front, absorbs 7.9. With only the radiative loss of a perfect absorber with that gap, a film's efficiency would be 14.7%.", "Spin–orbit coupling, which is left out, narrows the least direct gap by 0.15 eV, and may move the onsets by as much."]}, "run_times": {"this_property": ["HSE06 single point with band energies (8 atoms, 75 k-points, bands at 2 k-points): 19 s on 16 vCPUs (Intel Xeon).", "r²SCAN single point with independent-particle optics (8 atoms, 5×5×5 k-mesh, 98 bands, k·p interpolation between the k-points): 64 s on 4 vCPUs (Intel Xeon).", "r²SCAN single point with independent-particle optics (8 atoms, 5×5×5 k-mesh, 1 k-point for the optics, 13 empty bands): 26 s on 4 vCPUs (Intel Xeon).", "Together these used 11 vCPU-minutes."]}}